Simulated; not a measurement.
{"material": "amorphous SiO₂/largely crystalline HfO₂ with an oxide layer of 50% La and 50% Sm", "family": "dipole layers between amorphous silica and largely crystalline hafnia", "design": {"dopant": "La", "codopant": "Sm", "share": 50}, "added_cations_1e14_per_cm2": {"La": 3.63, "Sm": 3.63}, "method": "Learned potentials made this structure. NEP89 quenched the two films, and PET-MAD relaxed them, and then, with every mass set to 25 u, melted the middle of the stack at 5000 K, held it at 3200 K for 4.5 ps, cooled it to 1400 K in 9 ps and then to 100 K, and relaxed it. r²SCAN in our DFT code at 500 eV (PAW, Γ point, dipole correction) then relaxed it for up to 12 steps, towards 0.12 eV/Å. Atoms tagged 0 stayed where the potentials put them, and those tagged 2 moved as one body. The undoped stacks' and crystalline oxides' values were calculated beforehand in our DFT code, with the same PAW files. A threshold shift is the vacuum step of a blank, which is the same stack with a layer of HfO₂, less this stack's. The learned potential is poor for open 4f shells, so it melted Y in place of Sm, and only the DFT relaxation tells the two apart. There Sm is trivalent, with its 4f electrons held in the core, so their levels are left out of the gap.", "check_against_measurements": "This method missed its check: for six elements, differences between mean shifts were 0.32 V off, where 0.25 was allowed and predicting no change gives 0.44. That supports a large change's direction, and not its size. The other quantities are unchecked. No measured shift was compared for Sm.", "limits": "There is no silicon channel, gate metal or fixed charge, and the layer was put at the interface by hand. The potentials have no explicit long-range electrostatics. PET-MAD's energies favour large dipoles more than r²SCAN's do, so it probably exaggerates differences between layers. The slab's free faces can set its gap. The melt's height is fixed by an assumed volume for each oxide, which the added thickness mostly repeats.", "note": "This is one small glass. Its step scatters from glass to glass by 0.6 to 1.2 V, depending on the layer, so only the mean of many is a prediction. A state's shares are as our DFT code divides it among the atoms, and another division would give other shares.", "caution": "Some of these results are doubtful; see the notes after them.", "zero_of_the_shifts": "The blank only adds HfO₂ to HfO₂, which should shift nothing, yet its vacuum step lies 0.26 ± 0.05 V from that of the stack with no layer, for an unknown cause. So the zero of these shifts is unsure by about that much, and those from the blank were mostly more negative than the measured ones.", "threshold_shift_of_all_cells_V": {"mean": -0.546, "standard_error": 0.072, "cells": 128, "mean_from_the_stack_with_no_layer": -0.282}, "r2SCAN": {"vacuum_step_hafnia_less_silica_eV": -0.293, "slab_gap_eV": 3.937, "highest_filled_state_shares": {"O": 0.95, "Si": 0.0, "Hf": 0.04, "La": 0.0, "Sm": 0.0}, "lowest_empty_state_shares": {"O": 0.58, "Si": 0.17, "Hf": 0.02, "La": 0.19, "Sm": 0.04}, "threshold_shift_V": -1.347, "largest_force_left_eV_per_angstrom": 0.095, "dopants": {"La": {"effective_coordination_number": 5.18, "oxygen_bond_angstrom": 2.403, "share_of_its_oxygens_on_Si": 0.48, "share_of_its_oxygens_on_Hf": 0.62}, "Sm": {"effective_coordination_number": 5.26, "oxygen_bond_angstrom": 2.335, "share_of_its_oxygens_on_Si": 0.55, "share_of_its_oxygens_on_Hf": 0.59}}, "Si_O_Si_bridges": 39, "oxygens_on_one_Si": 17, "O_O_bonds": 0}, "HSE06_on_that_structure": {"vacuum_step_hafnia_less_silica_eV": -0.333, "slab_gap_eV": 5.01}, "structure_from_the_learned_potentials": {"cell_angstrom": [10.5, 10.5, 29.0], "elements": "O O Si O Si O Si O O O O Si O Si O O Si O O O O O O Si O O O O Si O O O Si Si Si O O Si O O Si O Si O O Si Si O O Si O Si Si O Si Si O O O O O O O O O O O Si O O Si Si O O Hf Hf O O O Hf Hf O O O O Hf Hf O Hf O Hf Hf O O O O O O O Hf Hf O O O O O O O O O Hf Hf O O O Hf Hf O O Hf O Hf O O O O Hf O Hf Hf O Hf Hf O O O O O Hf O Hf O O O O O La O O Sm O O O Sm Sm La O Sm O O La O O La", "tags": "00001100111011010101000000110000100001011011001110101111010001100100101011122122111212212221211121221111211112211212122221222111222112221212122111111111111111111111", "positions_angstrom": [[2.664, 7.051, 7.239], [5.564, 3.476, 7.711], [6.219, 0.589, 6.741], [2.446, 10.055, 8.651], [5.119, 5.275, 13.167], [5.341, 5.92, 11.714], [6.163, 3.412, 6.21], [1.375, 8.033, 5.206], [0.523, 0.196, 14.07], [6.832, 6.819, 9.873], [10.4, 3.349, 12.241], [8.824, 4.387, 7.028], [8.376, 2.959, 14.765], [3.974, 2.962, 11.598], [7.292, 1.156, 7.853], [1.259, 5.515, 13.81], [5.41, 6.345, 5.717], [4.192, 7.065, 9.601], [6.736, 7.254, 5.407], [10.494, 9.983, 9.874], [0.376, 8.959, 7.458], [8.032, 5.595, 7.708], [9.531, 3.603, 8.268], [0.558, 3.048, 8.29], [3.46, 4.846, 8.289], [6.916, 9.828, 6.006], [4.832, 3.688, 12.808], [5.502, 8.525, 11.498], [0.179, 8.973, 5.86], [4.008, 6.889, 5.023], [3.392, 2.081, 8.311], [5.607, 4.732, 5.393], [2.608, 5.606, 14.744], [7.649, 8.38, 6.198], [3.836, 6.4, 8.166], [9.908, 4.815, 5.888], [5.872, 1.86, 5.744], [9.52, 9.97, 14.307], [5.21, 6.528, 7.315], [1.358, 7.767, 9.591], [1.005, 3.824, 11.17], [7.77, 8.082, 7.808], [5.436, 7.164, 10.67], [9.362, 7.013, 9.632], [9.162, 8.438, 5.56], [3.307, 0.58, 7.688], [7.988, 6.816, 8.764], [2.673, 1.567, 14.306], [10.491, 7.648, 11.855], [0.934, 4.253, 5.782], [2.914, 4.097, 15.166], [4.21, 3.451, 8.574], [7.43, 1.237, 9.456], [7.607, 2.55, 10.262], [1.045, 9.245, 8.911], [2.09, 0.09, 14.568], [0.987, 2.714, 5.16], [4.559, 3.458, 10.16], [1.383, 4.032, 7.312], [1.86, 5.415, 5.149], [4.829, 0.07, 7.437], [1.03, 2.939, 9.804], [7.358, 10.357, 10.18], [2.594, 0.757, 6.233], [7.766, 3.491, 6.229], [4.796, 8.198, 17.792], [0.278, 0.039, 5.353], [2.464, 6.873, 5.619], [2.466, 3.55, 11.828], [0.528, 1.597, 7.542], [0.31, 6.889, 10.46], [1.073, 1.298, 6.012], [4.786, 0.037, 20.354], [6.49, 5.137, 13.993], [8.767, 5.04, 19.77], [2.457, 8.65, 23.557], [0.986, 8.652, 22.163], [7.632, 6.965, 19.555], [8.957, 8.661, 21.956], [2.459, 1.648, 23.556], [8.731, 8.723, 19.888], [10.076, 10.345, 20.3], [10.288, 5.071, 18.205], [1.311, 10.401, 23.977], [9.772, 8.386, 14.497], [2.458, 5.146, 23.554], [10.375, 3.399, 22.441], [1.888, 8.439, 17.923], [7.712, 5.151, 23.541], [3.756, 6.898, 23.926], [5.121, 6.9, 22.451], [3.695, 1.625, 19.813], [3.755, 10.399, 23.932], [6.606, 6.689, 16.358], [4.888, 5.044, 18.249], [7.567, 10.26, 19.687], [8.958, 1.65, 21.959], [6.137, 3.385, 16.284], [0.99, 5.148, 22.158], [5.119, 10.4, 22.453], [0.75, 3.284, 18.521], [9.301, 5.496, 15.257], [4.954, 3.374, 20.303], [10.142, 6.862, 20.247], [3.703, 8.654, 21.971], [10.011, 1.704, 18.396], [9.811, 8.516, 18.192], [8.757, 5.722, 12.475], [1.389, 2.64, 16.764], [6.233, 8.651, 22.157], [5.122, 3.399, 22.45], [8.601, 1.452, 19.801], [10.135, 3.518, 20.312], [6.235, 1.648, 22.164], [8.886, 0.195, 15.625], [10.376, 6.9, 22.439], [0.622, 6.94, 18.453], [9.008, 6.903, 23.909], [6.565, 10.398, 23.975], [7.71, 8.651, 23.542], [8.961, 5.152, 21.956], [6.064, 6.705, 18.261], [1.311, 3.4, 23.977], [9.006, 10.403, 23.919], [3.707, 1.647, 21.97], [2.271, 0.435, 19.193], [7.451, 5.016, 15.806], [7.547, 4.878, 17.997], [7.713, 1.649, 23.547], [10.373, 10.403, 22.444], [3.755, 3.395, 23.926], [6.181, 3.307, 18.466], [3.686, 5.088, 19.89], [6.235, 5.151, 22.156], [6.566, 3.403, 23.972], [1.314, 6.897, 23.972], [4.896, 6.77, 20.263], [9.006, 3.402, 23.912], [10.003, 6.561, 13.709], [3.707, 5.146, 21.97], [7.41, 1.6, 15.88], [0.989, 1.651, 22.162], [6.567, 6.902, 23.97], [2.088, 10.298, 16.169], [4.552, 2.054, 18.031], [4.202, 1.389, 11.721], [8.013, 3.706, 12.385], [3.138, 9.443, 14.055], [7.607, 3.322, 19.994], [8.97, 9.236, 11.112], [2.267, 6.583, 15.974], [8.613, 10.249, 12.99], [3.952, 6.122, 13.937], [3.312, 8.403, 16.213], [4.05, 2.397, 15.91], [0.701, 3.079, 14.623], [0.804, 5.37, 10.668], [0.645, 10.358, 17.895], [5.723, 0.946, 15.033], [7.434, 1.774, 17.896], [5.106, 10.283, 12.891], [2.439, 3.418, 19.552], [2.235, 6.349, 19.448], [3.473, 8.734, 19.677]]}, "structure_after_r2SCAN": {"cell_angstrom": [10.5, 10.5, 29.0], "elements": "O O Si O Si O Si O O O O Si O Si O O Si O O O O O O Si O O O O Si O O O Si Si Si O O Si O O Si O Si O O Si Si O O Si O Si Si O Si Si O O O O O O O O O O O Si O O Si Si O O Hf Hf O O O Hf Hf O O O O Hf Hf O Hf O Hf Hf O O O O O O O Hf Hf O O O O O O O O O Hf Hf O O O Hf Hf O O Hf O Hf O O O O Hf O Hf Hf O Hf Hf O O O O O Hf O Hf O O O O O La O O Sm O O O Sm Sm La O Sm O O La O O La", "tags": "00001100111011010101000000110000100001011011001110101111010001100100101011122122111212212221211121221111211112211212122221222111222112221212122111111111111111111111", "positions_angstrom": [[2.664, 7.051, 7.239], [5.564, 3.476, 7.711], [6.219, 0.589, 6.741], [2.446, 10.055, 8.651], [5.061, 5.209, 13.168], [5.158, 5.981, 11.763], [6.163, 3.412, 6.21], [1.375, 8.033, 5.206], [0.651, -0.068, 13.887], [6.852, 6.568, 9.825], [10.351, 3.395, 12.109], [8.824, 4.387, 7.028], [8.452, 2.722, 14.442], [3.956, 2.942, 11.529], [7.292, 1.156, 7.853], [1.288, 5.438, 13.566], [5.41, 6.345, 5.717], [4.24, 7.089, 9.586], [6.736, 7.254, 5.407], [10.386, 9.901, 9.858], [0.376, 8.959, 7.458], [8.032, 5.595, 7.708], [9.531, 3.603, 8.268], [0.558, 3.048, 8.29], [3.46, 4.846, 8.289], [6.916, 9.828, 6.006], [4.769, 3.634, 12.787], [5.954, 8.452, 11.316], [0.179, 8.973, 5.86], [4.008, 6.889, 5.023], [3.392, 2.081, 8.311], [5.607, 4.732, 5.393], [2.464, 5.353, 14.675], [7.649, 8.38, 6.198], [3.836, 6.4, 8.166], [9.908, 4.815, 5.888], [5.872, 1.86, 5.744], [9.659, 9.747, 14.244], [5.21, 6.528, 7.315], [1.403, 7.784, 9.548], [1.022, 3.852, 11.107], [7.77, 8.082, 7.808], [5.511, 7.079, 10.623], [9.394, 6.998, 9.587], [9.162, 8.438, 5.56], [3.307, 0.58, 7.688], [8.014, 6.787, 8.745], [2.732, 1.376, 13.837], [10.563, 7.651, 11.814], [0.934, 4.253, 5.782], [2.719, 3.835, 15.042], [4.21, 3.451, 8.574], [7.37, 1.442, 9.439], [7.54, 2.842, 10.072], [1.019, 9.264, 8.918], [2.283, -0.13, 14.172], [0.987, 2.714, 5.16], [4.568, 3.546, 10.145], [1.383, 4.032, 7.312], [1.86, 5.415, 5.149], [4.829, 0.07, 7.437], [1.052, 2.914, 9.782], [7.246, 10.693, 10.364], [2.594, 0.757, 6.233], [7.766, 3.491, 6.229], [4.897, 7.955, 17.537], [0.278, 0.039, 5.353], [2.464, 6.873, 5.619], [2.453, 3.519, 11.78], [0.528, 1.597, 7.542], [0.362, 6.911, 10.418], [1.073, 1.298, 6.012], [4.872, -0.24, 20.017], [6.498, 5.071, 13.851], [8.938, 4.81, 19.45], [2.559, 8.368, 23.219], [1.088, 8.37, 21.826], [7.749, 6.691, 19.302], [9.059, 8.379, 21.619], [2.561, 1.366, 23.219], [8.94, 8.412, 19.522], [10.17, 10.064, 19.977], [10.421, 4.759, 17.807], [1.413, 10.119, 23.64], [9.956, 8.198, 14.579], [2.56, 4.864, 23.217], [10.476, 3.117, 22.104], [2.036, 8.263, 17.503], [7.813, 4.869, 23.203], [3.858, 6.616, 23.589], [5.223, 6.618, 22.114], [3.784, 1.349, 19.5], [3.856, 10.117, 23.594], [6.7, 6.515, 16.138], [4.992, 4.79, 17.931], [7.694, 9.89, 19.272], [9.06, 1.368, 21.621], [6.248, 3.14, 15.992], [1.091, 4.866, 21.82], [5.22, 10.118, 22.116], [0.827, 2.997, 18.228], [9.336, 5.236, 14.962], [5.056, 3.116, 19.979], [10.286, 6.551, 19.85], [3.805, 8.372, 21.633], [10.049, 1.47, 18.155], [9.969, 8.201, 17.794], [8.683, 5.912, 12.293], [1.382, 2.111, 16.477], [6.335, 8.369, 21.82], [5.224, 3.117, 22.113], [8.648, 1.11, 19.497], [10.308, 3.306, 19.995], [6.337, 1.366, 21.827], [9.152, 0.109, 15.53], [10.478, 6.618, 22.102], [0.813, 6.665, 17.907], [9.11, 6.621, 23.572], [6.667, 10.116, 23.638], [7.812, 8.369, 23.205], [9.063, 4.87, 21.618], [6.153, 6.476, 18.066], [1.413, 3.118, 23.64], [9.108, 10.121, 23.582], [3.809, 1.365, 21.633], [2.343, 0.22, 18.852], [7.514, 4.831, 15.64], [7.645, 4.646, 17.729], [7.814, 1.367, 23.209], [10.475, 10.121, 22.106], [3.857, 3.113, 23.589], [6.289, 3.049, 18.207], [3.761, 4.831, 19.555], [6.337, 4.869, 21.819], [6.668, 3.121, 23.634], [1.415, 6.615, 23.635], [4.988, 6.503, 19.939], [9.108, 3.12, 23.574], [10.044, 6.482, 13.571], [3.809, 4.864, 21.633], [7.48, 1.396, 15.594], [1.091, 1.369, 21.824], [6.669, 6.62, 23.633], [2.554, 10.159, 15.772], [4.698, 1.752, 17.754], [4.246, 1.383, 11.46], [8.001, 3.846, 12.232], [3.256, 9.227, 13.546], [7.748, 3.046, 19.678], [8.692, 9.044, 11.021], [2.044, 6.276, 15.938], [8.631, 9.929, 13.015], [3.925, 5.961, 14.11], [3.532, 8.054, 15.824], [4.027, 2.074, 15.658], [0.61, 2.714, 14.388], [0.859, 5.382, 10.564], [0.747, 10.198, 17.362], [5.834, 0.689, 14.709], [7.497, 1.501, 17.591], [5.214, 10.264, 12.579], [2.565, 3.165, 19.167], [2.361, 6.115, 19.029], [3.499, 8.493, 19.353]]}, "notes_on_the_results": {"known_limit": "Where our DFT code holds a lanthanide's 4f shell in the core, it uses pslibrary's PAW files with an added f projector. That projector was set by agreement with VASP, so a repeat in VASP isn't wholly independent. "}, "run_times": ["melt and quench of 2 cells with the learned potential PET-MAD, 64 runs (164 atoms): 2,513 to 6,662 s each on 4 vCPUs (AMD EPYC, Intel Xeon).", "r²SCAN relaxation in our DFT code, 128 runs (164 atoms): 166 to 1,082 s each on 16 vCPUs (AMD EPYC, Intel Xeon).", "HSE06 single point in our DFT code, 4 runs (164 atoms): 564 to 1,004 s each on 16 vCPUs (AMD EPYC, Intel Xeon)."]}